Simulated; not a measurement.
{"formula": "RbMgAcCl6", "space_group": "P-31c", "property": "Bader charges", "method": {"name": "r²SCAN+rVV10, with Bader's analysis of the density", "program": "our DFT code", "known_error": "In our tests on over 100 crystals, our DFT code's and VASP's mean charges of an element differed by 0.01 e in the median, and by about 0.3 e at most, in perchlorates, where our DFT code's match a calculation with all the electrons."}, "notes": ["A Bader charge is not an oxidation state: in a salt it's usually smaller, and in an alloy it also counts how the atoms share the space.", "Our own script averages the atoms' charges, and gives any maximum of the density on a bond between two like atoms of a non-metal or metalloid to those atoms.", "The values leave out spin–orbit coupling.", "The remaining notes are on the crystal's structure and ground state.", "The gap of a halide in r²SCAN+rVV10 is typically 25 to 35% too narrow, by our tests."], "values": {"mean_charges_e": {"Rb": 0.88, "Mg": 1.74, "Ac": 2.27, "Cl": -0.82}, "mean_basin_volumes_Å3": {"Rb": 28.9, "Mg": 5.6, "Ac": 25.1, "Cl": 36.8}}, "structure": {"cell": {"a": 7.126, "c": 13.307}, "sites": [["Rb", "2b", 0, 0, 0], ["Mg", "2c", "1/3", "2/3", 0.25], ["Ac", "2d", "2/3", "1/3", 0.25], ["Cl", "12i", 0.039, 0.3902, 0.1386]], "relaxed_in": "r²SCAN+rVV10", "starting_structure": "a calculated one from the Alexandria database"}, "ground_state": {"method": "r²SCAN+rVV10", "program": "our DFT code", "energy_above_hull_meV_per_atom": 110, "magnetic_order": "none"}, "notes_on_the_results": {"notes": ["The basins leave out 4% of the cell, where the density is under 0.001 electrons per bohr³."]}, "run_times": {"this_property": ["Our DFT code, r²SCAN+rVV10 single point with Bader charges (18 atoms, 75 k-points): 9 s on 16 vCPUs (AMD EPYC)."]}}